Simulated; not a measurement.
{"formula": "SrEu2SbBr3", "space_group": "P4/mmm", "property": "orbital make-up of the electronic states", "method": {"name": "r²SCAN+rVV10, with Löwdin's projections of the states", "program": "our DFT code", "known_error": "In our tests on 61 crystals, our DFT code and VASP agreed within 0.05 eV on a centre and 1 point on a share nine times in ten, but another choice of orbitals often changes a share by 10 to 60% of itself, and typically moves a centre by 0.1 eV, or by 0.3 for an early metal's d and 0.7 for a metal's p."}, "notes": ["Our DFT code projects the states on free atoms' orbitals, made orthogonal by Löwdin's method, and our own script averages over energy, so counts and shares are approximate.", "A shell's centre is the mean energy of the middle 80% of its filled states, over all its element's atoms, and its marks are the means around their 10% and 90% points. Its count includes its share of the bonds, so a formally empty shell has one too.", "Energies are from the Fermi level, and states are counted down to −12 eV, or −17 for Eu 5d, Sb 5s, Sb 5p and Br 4p. A shell may have gaps between its marks, so its centre is a mean and needn't be a level. Weight in a distant band can pull a mark far out, and the centre too.", "Densities of states are of both spins, and are converged to about 5%, except beside narrow peaks and in dips. Those at the Fermi level are averaged over about 0.1 eV, so beside a steep edge they take in its tail.", "The rest of the states lies in shells that aren't named, such as most elements' outer s, or in no orbital, as between the atoms. Most metals' empty p shells aren't projected on, so their neighbours' counts and shares take in part of that weight.", "The empty d shell of Sr is projected on for the shares, and not for the counts.", "The d shells of Sr and Eu are wide enough to take in part of the neighbours' states, so their weight in the filled states and at the Fermi level can be too high.", "These states are calculated without spin–orbit coupling, which would split Br 4p, Eu 4f and Sb 5p.", "The remaining notes are on the crystal's structure and ground state.", "r²SCAN can make the volume of a compound of divalent Eu 5% too small."], "caution": "The crystal's structure or ground state is in some doubt; see the notes after the results.", "values": {"filled_shells": {"Eu 5d": {"electrons_per_atom": 1.2, "centre_eV": -4.01, "lower_mark_eV": null, "upper_mark_eV": -1.5}, "Eu 4f": {"electrons_per_atom": 7.0, "centre_eV": -0.35, "lower_mark_eV": -0.4, "upper_mark_eV": -0.3}, "Sb 5s": {"electrons_per_atom": 1.5, "centre_eV": -9.14, "lower_mark_eV": -9.4, "upper_mark_eV": -8.6}, "Sb 5p": {"electrons_per_atom": 4.3, "centre_eV": -2.19, "lower_mark_eV": -2.7, "upper_mark_eV": -1.6}, "Br 4p": {"electrons_per_atom": 5.5, "centre_eV": -5.1, "lower_mark_eV": -5.7, "upper_mark_eV": -4.4}}, "states_at_the_fermi_level_per_eV_per_atom": 0.016, "mean_states_per_eV_per_atom_in_ranges_from_the_fermi_level": {"−1.5 to 0 eV": 1.35, "−0.3 to 0 eV": null, "0 to 0.3 eV": null, "0 to 1.5 eV": 0.2}, "shares_at_the_fermi_level_percent": {"Eu 4f": 78, "Eu 5d": 10, "Sb 5p": 8, "Sr 4d": 3, "Br 4p": 1, "the rest": 1}, "states_at_the_fermi_level_per_eV_per_atom_of_its_element": {"Sr 4d": 0.003, "Eu 5d": 0.005, "Eu 4f": 0.044, "Sb 5s": 0.0, "Sb 5p": 0.009, "Br 4p": 0.001}}, "structure": {"cell": {"a": 6.297, "c": 6.336}, "sites": [["Sr", "1a", 0, 0, 0], ["Eu", "2e", 0, 0.5, 0.5], ["Sb", "1b", 0, 0, 0.5], ["Br", "1d", 0.5, 0.5, 0.5], ["Br", "2f", 0, 0.5, 0]], "relaxed_in": "r²SCAN+rVV10", "starting_structure": "a calculated one from the Open Quantum Materials Database"}, "ground_state": {"method": "r²SCAN+rVV10", "program": "our DFT code", "energy_above_hull_meV_per_atom": 52, "magnetic_order": "ferromagnetic", "kind_of_order_is_decided_in_this_method": false}, "notes_on_the_results": {"notes": ["Part of Eu 5d lies far down, among the s bands, which pull its lower mark down to −8.0 eV, so that isn't given as a value.", "No mean is given from −0.3 to 0 eV or from 0 to 0.3 eV, since so many states lie near the range's far end that the table's steps of 0.05 eV, with a slight error in the Fermi level, could change it by over a tenth.", "Within 1.5 eV of the Fermi level the density of states, per eV and atom and averaged over about 0.1 eV, is highest (9.79) at −0.35 eV. It stays above half of that from −0.42 to −0.28 eV. Unaveraged, it is under 0.002, as in a gap or a very light band, from about −1.08 to −0.43 eV.", "The remaining notes are on the crystal's structure and ground state.", "The magnetic order is undecided, since the lowest states are too close to rank with confidence.", "r²SCAN puts europium's filled 4f states too high, which often closes a gap, and then makes its magnetic order unreliable. In that functional the crystal's electrons nearly fill whole bands, so the real one may well be a semiconductor.", "r²SCAN+rVV10 can choose the wrong magnetic order in a metal."]}, "run_times": {"this_property": ["Our DFT code, r²SCAN+rVV10 single point with density of states, 2 runs (7 atoms, 6×6×6 k-mesh, 11×11×11 k-mesh for the density of states, spin-polarised): 37 to 39 s each on 16 vCPUs (Intel Xeon).", "Of these, the runs added for the analysis of the shells (methods run: r²SCAN+rVV10) used 10 vCPU-minutes.", "Of these, the runs added for the analysis of the Fermi level (methods run: r²SCAN+rVV10) used 9.9 vCPU-minutes.", "A calculation may also rest on runs that weren't added for it."]}}